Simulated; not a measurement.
{"formula": "ZrNb3Ru4", "space_group": "Pmmm", "property": "electric field gradients and quadrupole couplings", "method": {"name": "r²SCAN", "program": "dft", "known_error": "In our tests on 74 crystals, none a known magnet or with a U, 83 quadrupole couplings lay typically 10% from the measured ones, but small ones can be far off, and in four salts with nearly degenerate d orbitals Fe's Mössbauer splittings were mostly 1.6 to 3 times too large."}, "notes": ["The gradients are for atoms at rest. Vzz is the tensor's principal value of largest size. A coupling is the size of eQVzz/h, for the isotope's tabulated quadrupole moment Q (Stone, IAEA, INDC(NDS)-0833, 2021). A site's number counts its element's sites in the structure's order.", "The gradients are those of the magnetic state, whose order, uneven filling of the orbitals or slight distortion can give a site a gradient or an asymmetry that the structure's symmetry forbids. Where it makes a site's atoms differ, the largest is given. An NQR line leaves out the hyperfine field of that order, which would split it."], "caution": "Some of these results are doubtful; see the notes after them.", "structure": {"cell": {"a": 3.164, "b": 4.527, "c": 9.041}, "sites": [["Zr", "1a", 0, 0, 0], ["Nb", "1c", 0, 0, 0.5], ["Nb", "2r", 0, 0.5, 0.254], ["Ru", "1f", 0.5, 0.5, 0], ["Ru", "1h", 0.5, 0.5, 0.5], ["Ru", "2s", 0.5, 0, 0.2571]], "relaxed_in": "r²SCAN", "starting_structure": "a calculated one from the Alexandria database"}, "values": {"sites": {"Zr": {"Vzz_1e21_V_per_m2": -1.71, "asymmetry": 0.78, "isotope": "91Zr", "quadrupole_coupling_size_MHz": 7.27, "highest_NQR_line_MHz": 1.99}, "Nb1": {"Vzz_1e21_V_per_m2": -0.95, "asymmetry": 0.09, "Vzz_axis": "along c", "isotope": "93Nb", "quadrupole_coupling_size_MHz": 7.32, "highest_NQR_line_MHz": 1.22}, "Nb2": {"Vzz_1e21_V_per_m2": 0.11, "asymmetry": 0.65, "Vzz_axis": "along b", "isotope": "93Nb", "quadrupole_coupling_size_MHz": 0.884, "highest_NQR_line_MHz": 0.142}, "Ru1": {"Vzz_1e21_V_per_m2": 3.49, "asymmetry": 0.04, "isotope": "101Ru", "quadrupole_coupling_size_MHz": 38.8, "highest_NQR_line_MHz": 11.6}, "Ru2": {"Vzz_1e21_V_per_m2": 0.47, "asymmetry": 0.0, "isotope": "101Ru", "quadrupole_coupling_size_MHz": 5.27, "highest_NQR_line_MHz": 1.58}, "Ru3": {"Vzz_1e21_V_per_m2": 1.55, "asymmetry": 0.78, "isotope": "101Ru", "quadrupole_coupling_size_MHz": 17.2, "highest_NQR_line_MHz": 4.72}}}, "ground_state": {"method": "r²SCAN", "program": "dft", "energy_above_hull_meV_per_atom": 81, "magnetic_order": "ferromagnetic"}, "notes_on_the_results": {"notes": ["At Nb2, a coarser mesh of k-points changes the gradient by 25%.", "By Löwdin's projections, Nb1's d orbitals hold 4.13 electrons, and dxy + dx²−y² − (dxz + dyz)/2 − dz² is −0.01, with z along the axis of Vzz; Nb2's d orbitals hold 4.12 electrons, and dxy + dx²−y² − (dxz + dyz)/2 − dz² is 0.00, with z along the axis of Vzz. These counts move charge from anions to cations, so they compare only between sites with like neighbours, and to about 0.03 electron. A positive imbalance makes Vzz more positive, but uneven p orbitals, which aren't counted, often outweigh it.", "At Zr, Ru1, Ru2 and Ru3, a coarser mesh of k-points may change the gradient by up to a quarter, or by 0.04 × 10²¹ V/m² where it is small.", "The remaining notes are on the crystal's structure and ground state.", "DFT often gives a metal weak moments that the real one lacks, so this one's may not be real.", "The ground state leaves out spin–orbit coupling, which is strong on Ru, and can change or remove the moments, and with them the order and any gap."]}, "run_times": {"this_property": ["r²SCAN single point with electric field gradients, 2 runs (8 atoms, spin-polarised): 39 s (1,400 k-points) and 92 s (2,964 k-points) on 16 vCPUs (AMD EPYC).", "r²SCAN single point (8 atoms, 640 k-points, spin-polarised): 47 s on 16 vCPUs (AMD EPYC).", "Together these used 47 vCPU-minutes."]}}